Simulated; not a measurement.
{"formula": "NaUO3", "space_group": "Pnma", "property": "infrared spectrum", "method": {"name": "r²SCAN+U (U = 1 eV on uranium), from the harmonic vibrations at Γ and the Born charges, with those charges from Berry phases, and with the electronic permittivity in HSE06", "program": "dft", "known_error": "In our tests of r²SCAN on 200 measured infrared and Raman lines of 41 crystals, half of the frequencies were within 1.6% and nine in ten within 7%, soft ones worst, but no intensity was compared with a measurement; none of those tests was on a magnet."}, "notes": ["In our tests HSE06's electronic permittivity was 5% below the measured one in MnO, and 7 to 25% below PBEsol+U's in four oxides.", "By symmetry, the optical modes are 7Ag + 5B1g + 7B2g + 5B3g, seen in Raman spectra alone; 9B1u + 7B2u + 9B3u, seen in infrared spectra alone; and 8Au, seen in neither.", "Only a few kinds of bond are examined in naming a mode's motion, so it may also stretch others.", "The lines are at their harmonic, transverse frequencies. Stability away from Γ wasn't calculated. Intensities are areas, averaged over directions and for a mole of the formula as it's written. A relative one has the largest as 100, and is null where symmetry forbids the line. Brackets give the direction of the field that is absorbed. Only the main shares of the kinetic energy are given.", "The values leave out spin–orbit coupling.", "The remaining notes are on the crystal's structure and ground state.", "The ground state's moments on uranium are the spins alone, without the orbital moments that spin–orbit coupling brings. The real moments on uranium, and their order, may be quite different, or they may vanish.", "In our tests on UO₂, CeO₂ and CeF₃, the gap in r²SCAN+U was about 1 to 3 eV too narrow (against the measured gaps in Chen and Kaltsoyannis, J. Phys. Chem. C 126, 11426, 2022; Lukens et al., Chemical Science, 2023; and Itoh et al., Journal of Luminescence, 2009).", "With spin–orbit coupling a gap in r²SCAN+U is usually too narrow, so it needn't be nearer the real one than the gap without.", "r²SCAN+U can choose the wrong magnetic order, or give one to a crystal that really has none."], "caution": "Some of these results are doubtful; see the notes after them.", "structure": {"cell": {"a": 5.914, "b": 8.281, "c": 5.765}, "sites": [["Na", "4c", 0.0353, 0.25, 0.4933], ["U", "4a", 0, 0, 0], ["O", "4c", 0.4641, 0.25, 0.5998], ["O", "8d", 0.1986, 0.5522, 0.6958]], "relaxed_in": "r²SCAN+U (U = 1 eV on uranium)", "starting_structure": "a measured one from the Crystallography Open Database"}, "values": {"infrared_active_lines": 25, "strongest_line_cm-1": 435, "its_intensity_km_per_mol": 1780, "total_intensity_km_per_mol": 6380, "highest_polar_longitudinal_frequency_cm-1": 738, "lines": [{"frequency_cm-1": 61, "symmetry": "B2u (∥ b)", "relative_intensity": 0, "raman_active": false, "kinetic_energy": "U 77%, O 19%"}, {"frequency_cm-1": 71, "symmetry": "Au", "relative_intensity": null, "raman_active": false, "kinetic_energy": "U 86%"}, {"frequency_cm-1": 94, "symmetry": "Au", "relative_intensity": null, "raman_active": false, "kinetic_energy": "U 96%"}, {"frequency_cm-1": 111, "symmetry": "Ag", "relative_intensity": null, "raman_active": true, "kinetic_energy": "O 71%, Na 29%"}, {"frequency_cm-1": 111, "symmetry": "B1u (∥ c)", "relative_intensity": 0, "raman_active": false, "kinetic_energy": "Na 61%, U 32%"}, {"frequency_cm-1": 113, "symmetry": "B3u (∥ a)", "relative_intensity": 1, "raman_active": false, "kinetic_energy": "U 45%, Na 39%, O 16%"}, {"frequency_cm-1": 131, "symmetry": "B2u (∥ b)", "relative_intensity": 4, "raman_active": false, "kinetic_energy": "Na 65%, U 18%, O 17%"}, {"frequency_cm-1": 132, "symmetry": "B3g", "relative_intensity": null, "raman_active": true, "kinetic_energy": "Na 79%, O 21%"}, {"frequency_cm-1": 139, "symmetry": "B3u (∥ a)", "relative_intensity": 1, "raman_active": false, "kinetic_energy": "U 51%, Na 29%, O 20%"}, {"frequency_cm-1": 143, "symmetry": "B2g", "relative_intensity": null, "raman_active": true, "kinetic_energy": "Na 67%, O 33%"}, {"frequency_cm-1": 144, "symmetry": "Ag", "relative_intensity": null, "raman_active": true, "kinetic_energy": "Na 88%"}, {"frequency_cm-1": 147, "symmetry": "B1g", "relative_intensity": null, "raman_active": true, "kinetic_energy": "O 69%, Na 31%"}, {"frequency_cm-1": 150, "symmetry": "Au", "relative_intensity": null, "raman_active": false, "kinetic_energy": "Na 97%"}, {"frequency_cm-1": 154, "symmetry": "B2g", "relative_intensity": null, "raman_active": true, "kinetic_energy": "O 70%, Na 30%"}, {"frequency_cm-1": 159, "symmetry": "B3u (∥ a)", "relative_intensity": 0, "raman_active": false, "kinetic_energy": "Na 54%, U 37%"}, {"frequency_cm-1": 160, "symmetry": "B1u (∥ c)", "relative_intensity": 0, "raman_active": false, "kinetic_energy": "Na 42%, U 35%, O 23%"}, {"frequency_cm-1": 178, "symmetry": "B2u (∥ b)", "relative_intensity": 5, "raman_active": false, "kinetic_energy": "U 83%"}, {"frequency_cm-1": 179, "symmetry": "B1g", "relative_intensity": null, "raman_active": true, "kinetic_energy": "Na 66%, O 34%"}, {"frequency_cm-1": 180, "symmetry": "B1u (∥ c)", "relative_intensity": 3, "raman_active": false, "kinetic_energy": "U 81%, O 16%"}, {"frequency_cm-1": 180, "symmetry": "Au", "relative_intensity": null, "raman_active": false, "kinetic_energy": "U 84%, O 16%"}, {"frequency_cm-1": 184, "symmetry": "B2g", "relative_intensity": null, "raman_active": true, "kinetic_energy": "Na 97%"}, {"frequency_cm-1": 194, "symmetry": "B1u (∥ c)", "relative_intensity": 3, "raman_active": false, "kinetic_energy": "Na 57%, O 27%, U 16%"}, {"frequency_cm-1": 201, "symmetry": "Au", "relative_intensity": null, "raman_active": false, "kinetic_energy": "O 94%"}, {"frequency_cm-1": 206, "symmetry": "B3u (∥ a)", "relative_intensity": 2, "raman_active": false, "kinetic_energy": "O 74%"}, {"frequency_cm-1": 208, "symmetry": "Ag", "relative_intensity": null, "raman_active": true, "kinetic_energy": "Na 55%, O 45%"}, {"frequency_cm-1": 216, "symmetry": "Ag", "relative_intensity": null, "raman_active": true, "kinetic_energy": "O 75%, Na 25%"}, {"frequency_cm-1": 227, "symmetry": "B2u (∥ b)", "relative_intensity": 4, "raman_active": false, "kinetic_energy": "O 62%, Na 21%, U 17%"}, {"frequency_cm-1": 232, "symmetry": "B3u (∥ a)", "relative_intensity": 0, "raman_active": false, "kinetic_energy": "Na 54%, O 31%"}, {"frequency_cm-1": 236, "symmetry": "B1u (∥ c)", "relative_intensity": 3, "raman_active": false, "kinetic_energy": "O 73%, Na 17%"}, {"frequency_cm-1": 243, "symmetry": "B3g", "relative_intensity": null, "raman_active": true, "kinetic_energy": "O 81%, Na 19%"}, {"frequency_cm-1": 255, "symmetry": "B1g", "relative_intensity": null, "raman_active": true, "kinetic_energy": "O 100%", "motion": "stretches U–O"}, {"frequency_cm-1": 256, "symmetry": "B3u (∥ a)", "relative_intensity": 16, "raman_active": false, "kinetic_energy": "O 80%, U 18%"}, {"frequency_cm-1": 273, "symmetry": "B3g", "relative_intensity": null, "raman_active": true, "kinetic_energy": "O 99%", "motion": "stretches U–O"}, {"frequency_cm-1": 282, "symmetry": "Ag", "relative_intensity": null, "raman_active": true, "kinetic_energy": "O 99%", "motion": "stretches U–O"}, {"frequency_cm-1": 285, "symmetry": "B1g", "relative_intensity": null, "raman_active": true, "kinetic_energy": "O 99%"}, {"frequency_cm-1": 296, "symmetry": "B1u (∥ c)", "relative_intensity": 0, "raman_active": false, "kinetic_energy": "O 82%"}, {"frequency_cm-1": 297, "symmetry": "Ag", "relative_intensity": null, "raman_active": true, "kinetic_energy": "O 99%"}, {"frequency_cm-1": 298, "symmetry": "B2g", "relative_intensity": null, "raman_active": true, "kinetic_energy": "O 97%"}, {"frequency_cm-1": 320, "symmetry": "Au", "relative_intensity": null, "raman_active": false, "kinetic_energy": "O 79%, U 19%"}, {"frequency_cm-1": 329, "symmetry": "B1u (∥ c)", "relative_intensity": 17, "raman_active": false, "kinetic_energy": "O 79%, U 19%"}, {"frequency_cm-1": 329, "symmetry": "B2u (∥ b)", "relative_intensity": 16, "raman_active": false, "kinetic_energy": "O 78%, U 21%"}, {"frequency_cm-1": 341, "symmetry": "B2g", "relative_intensity": null, "raman_active": true, "kinetic_energy": "O 97%"}, {"frequency_cm-1": 349, "symmetry": "B1u (∥ c)", "relative_intensity": 7, "raman_active": false, "kinetic_energy": "O 80%, U 19%"}, {"frequency_cm-1": 358, "symmetry": "B3u (∥ a)", "relative_intensity": 0, "raman_active": false, "kinetic_energy": "O 78%, U 21%"}, {"frequency_cm-1": 371, "symmetry": "B3g", "relative_intensity": null, "raman_active": true, "kinetic_energy": "O 99%"}, {"frequency_cm-1": 379, "symmetry": "Ag", "relative_intensity": null, "raman_active": true, "kinetic_energy": "O 100%"}, {"frequency_cm-1": 395, "symmetry": "B2g", "relative_intensity": null, "raman_active": true, "kinetic_energy": "O 100%"}, {"frequency_cm-1": 398, "symmetry": "B3u (∥ a)", "relative_intensity": 1, "raman_active": false, "kinetic_energy": "O 80%, U 20%"}, {"frequency_cm-1": 429, "symmetry": "Au", "relative_intensity": null, "raman_active": false, "kinetic_energy": "O 96%", "motion": "stretches U–O"}, {"frequency_cm-1": 430, "symmetry": "B2u (∥ b)", "relative_intensity": 11, "raman_active": false, "kinetic_energy": "O 96%", "motion": "stretches U–O"}, {"frequency_cm-1": 435, "symmetry": "B3u (∥ a)", "relative_intensity": 100, "raman_active": false, "kinetic_energy": "O 96%", "motion": "stretches U–O"}, {"frequency_cm-1": 439, "symmetry": "B2u (∥ b)", "relative_intensity": 79, "raman_active": false, "kinetic_energy": "O 97%", "motion": "stretches U–O"}, {"frequency_cm-1": 442, "symmetry": "Au", "relative_intensity": null, "raman_active": false, "kinetic_energy": "O 97%", "motion": "stretches U–O"}, {"frequency_cm-1": 448, "symmetry": "B1u (∥ c)", "relative_intensity": 83, "raman_active": false, "kinetic_energy": "O 97%", "motion": "stretches U–O"}, {"frequency_cm-1": 710, "symmetry": "B1g", "relative_intensity": null, "raman_active": true, "kinetic_energy": "O 99%", "motion": "stretches U–O"}, {"frequency_cm-1": 754, "symmetry": "B2g", "relative_intensity": null, "raman_active": true, "kinetic_energy": "O 100%", "motion": "stretches U–O"}, {"frequency_cm-1": 785, "symmetry": "B3g", "relative_intensity": null, "raman_active": true, "kinetic_energy": "O 100%", "motion": "stretches U–O"}]}, "ground_state": {"method": "r²SCAN+U", "program": "dft", "energy_above_hull_meV_per_atom": 0, "magnetic_order": "antiferromagnetic"}, "notes_on_the_results": {"notes": ["The second strongest line, at 448 cm⁻¹, is 83% as strong as the strongest, so a small error could make them change places.", "The Born charges, as means over directions and each element's atoms, are 1.11 for Na, 6.42 for U and −2.51 for O. A line's dipole needn't follow from the mean Born charges, since their principal values run from −5.38 to −0.99 for O."]}, "run_times": {"this_property": ["r²SCAN+U finite-difference Γ-point phonons with their ground state (20 atoms, 72 k-points, spin-polarised): 34 min on 16 vCPUs (AMD EPYC).", "r²SCAN+U single point with Berry-phase polarisation, 18 runs (20 atoms, 100 k-points, spin-polarised): 63 s to 2.4 min each on 16 vCPUs (AMD EPYC), summing to 34 min.", "HSE06 single point (20 atoms, 3×3×3 k-mesh, spin-polarised): 5.7 min on 16 vCPUs (AMD EPYC).", "HSE06 DFPT permittivity and Born charges with their ground state (20 atoms, 3×3×3 k-mesh, spin-polarised): 15 min on 32 vCPUs (AMD EPYC).", "Together these used 28 vCPU-hours."]}}